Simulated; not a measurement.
{"formula": "Cs2CdCrBr6", "space_group": "I4/mmm", "property": "effective masses", "method": {"name": "r²SCAN+U+rVV10 without spin–orbit coupling or phonons, as the bare bands' conductivity masses, averaged over each edge's carriers at 300 K", "program": "The DFT code and BoltzTraP2 26.3.1", "known_error": "We have no test on magnets, whose masses depend strongly on the functional and the U."}, "notes": ["A carrier's mass is the harmonic mean over directions.", "The distance to the next band is the least at one k-point, among the states within 0.1 eV of the edge.", "A density-of-states mass is that of one band with both spins which would hold as many carriers.", "The moments are held in their order, which a real crystal may have lost at 300 K. Another order, even of nearly the same energy, can halve or double a heavy mass.", "These masses can depend strongly on the U, and with the same U two codes differed by a quarter in one of our tests. Real carriers in such a crystal may hop as small polarons, which are left out.", "Coordinates of k are in the reciprocal axes of the conventional cell.", "The remaining notes are on the crystal's structure and ground state.", "In our tests on five chlorides and bromides, the gap in r²SCAN with a U was up to 1.5 eV too narrow.", "r²SCAN+U+rVV10 can choose the wrong magnetic order, or give one to a crystal that really has none.", "With a U, an order of the d orbitals can distort a crystal far more than it really does."], "caution": "Some of these results are doubtful; see the notes after them.", "structure": {"cell": {"a": 7.627, "c": 11.024}, "sites": [["Cs", "4d", 0, 0.5, 0.25], ["Cd", "2a", 0, 0, 0], ["Cr", "2b", 0, 0, 0.5], ["Br", "4e", 0, 0, 0.2383], ["Br", "8h", 0.2633, 0.2633, 0]], "relaxed_in": "r²SCAN+U+rVV10 (U = 1 eV on Cr)", "starting_structure": "a calculated one from the Open Quantum Materials Database"}, "values": {"electron_mass_mₑ": 0.52, "electron_masses_by_direction_mₑ": {"in the ab plane": 0.81, "along c": 0.3}, "electron_density_of_states_mass_mₑ": 0.56, "effective_density_of_conduction_states_at_300_K_per_cm3": 1e+19, "conduction_bottom_at": "zone-boundary point k = (0.5, 0.5, 0.5)", "distance_to_the_next_conduction_band_of_its_spin_eV": 2.77, "distance_to_the_conduction_bottom_of_the_other_spin_eV": 0.94, "hole_mass_mₑ": 1.5, "hole_masses_by_direction_mₑ": {"in the ab plane": 1.8, "along c": 1.1}, "hole_density_of_states_mass_mₑ": 1.5, "effective_density_of_valence_states_at_300_K_per_cm3": 4.6e+19, "valence_top_at": "near k = (0, 0, 0.1)", "distance_to_the_next_valence_band_of_its_spin_eV": 1.07, "distance_to_the_valence_top_of_the_other_spin_eV": 1.43}, "ground_state": {"method": "r²SCAN+U+rVV10", "program": "dft", "energy_above_hull_meV_per_atom": 23, "magnetic_order": "ferromagnetic"}, "notes_on_the_results": {"notes": ["The gap of these bands, 0.64 eV, is well under HSE06's, 1.79, but HSE06 can overstate the gaps of such compounds, so either may be the nearer.", "The remaining notes are on the crystal's structure and ground state.", "The crystal's relaxation began in space group Fm-3m with 10 atoms in the primitive cell, and didn't keep that symmetry.", "The gap depends on the magnetic order: on the k-points of the final runs in r²SCAN+U+rVV10, an order with opposed spins at +11.1 meV per Cr has a gap about 0.4 eV wider than the given order's."]}, "run_times": {"this_property": ["r²SCAN+U+rVV10 single point with band energies, 6 runs (10 atoms, 128 k-points, spin-polarised): from 11 s (bands at 27 k-points) to 37 s (bands at 320 k-points) on 16 vCPUs (Intel Xeon), summing to 2.5 min.", "r²SCAN+U+rVV10 single point with band energies (10 atoms, 128 k-points, bands at 1 k-point, spin-polarised): 31 s on 4 vCPUs (Intel Xeon).", "BoltzTraP2, band interpolation and Boltzmann transport (10 atoms, 2 bands, 405 irreducible k-points): 11 s on 4 vCPUs (AMD EPYC).", "Together these used 43 vCPU-minutes."]}}